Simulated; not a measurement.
{"formula": "Nb2V4Ga3C3", "space_group": "C2/c", "property": "orbital make-up of the electronic states", "method": {"name": "r²SCAN, with Löwdin's projections of the states", "program": "our DFT code", "known_error": "In our tests on 61 crystals, our DFT code and VASP agreed within 0.05 eV on a centre and 1 point on a share nine times in ten, but another choice of orbitals often changes a share by 10 to 60% of itself, and typically moves a centre by 0.1 eV, or by 0.3 for an early metal's d and 0.7 for a metal's p."}, "notes": ["Our DFT code projects the states on free atoms' orbitals, made orthogonal by Löwdin's method, and our own script averages over energy, so counts and shares are approximate.", "A shell's centre is the mean energy of the middle 80% of its filled states, over all its element's atoms, and its marks are the means around their 10% and 90% points. Its count includes its share of the bonds, so a formally empty shell has one too.", "Energies are from the Fermi level, and states are counted down to −17 eV. A shell may have gaps between its marks, so its centre is a mean and needn't be a level. Weight in a distant band can pull a mark far out, and the centre too.", "Densities of states are of both spins, and are converged to about 5%, except beside narrow peaks and in dips. Those at the Fermi level are averaged over about 0.1 eV, so beside a steep edge they take in its tail.", "The rest of the states lies in shells that aren't named, such as most elements' outer s, or in no orbital, as between the atoms. Most metals' empty p shells aren't projected on, so their neighbours' counts and shares take in part of that weight."], "structure": {"cell": {"a": 8.998, "b": 5.197, "c": 13.251, "beta": 103.21}, "sites": [["Nb", "8f", 0.0486, 0.0822, 0.9006], ["V", "8f", 0.1111, 0.4145, 0.082], ["V", "8f", 0.2235, 0.418, 0.418], ["Ga", "4e", 0, 0.5231, 0.25], ["Ga", "8f", 0.197, 0.1133, 0.2507], ["C", "4c", 0.25, 0.25, 0], ["C", "8f", 0.0846, 0.2537, 0.4999]], "relaxed_in": "r²SCAN", "starting_structure": "a calculated one from the Open Quantum Materials Database"}, "values": {"filled_shells": {"Nb 4d": {"electrons_per_atom": 4.1, "centre_eV": -3.36, "lower_mark_eV": null, "upper_mark_eV": -0.7}, "V 3d": {"electrons_per_atom": 3.9, "centre_eV": -2.64, "lower_mark_eV": -6.5, "upper_mark_eV": -0.4}, "Ga 4s": {"electrons_per_atom": 1.1, "centre_eV": -6.87, "lower_mark_eV": -9.7, "upper_mark_eV": -3.3}, "Ga 4p": {"electrons_per_atom": 2.3, "centre_eV": -3.52, "lower_mark_eV": null, "upper_mark_eV": -1.4}, "C 2p": {"electrons_per_atom": 3.2, "centre_eV": -4.7, "lower_mark_eV": -6.1, "upper_mark_eV": -3.3}}, "states_at_the_fermi_level_per_eV_per_atom": 0.55, "mean_states_per_eV_per_atom_in_ranges_from_the_fermi_level": {"−1.5 to 0 eV": 0.43, "−0.3 to 0 eV": 0.53, "0 to 0.3 eV": 0.55, "0 to 1.5 eV": 0.65}, "shares_at_the_fermi_level_percent": {"V 3d": 68, "Nb 4d": 20, "Ga 4p": 7, "C 2p": 2, "the rest": 3}, "states_at_the_fermi_level_per_eV_per_atom_of_its_element": {"Nb 4d": 0.66, "V 3d": 1.12, "Ga 4s": 0.01, "Ga 4p": 0.15, "C 2p": 0.055}}, "ground_state": {"method": "r²SCAN", "program": "our DFT code", "energy_above_hull_meV_per_atom": 3, "magnetic_order": "none"}, "notes_on_the_results": {"notes": ["Part of Nb 4d lies far down, among the s bands, which pull its lower mark down to −8.2 eV, so that isn't given as a value.", "Part of Ga 4p lies far down, among the s bands, which pull its lower mark down to −8.1 eV, so that isn't given as a value.", "Within 1.5 eV of the Fermi level the density of states, per eV and atom and averaged over about 0.1 eV, is highest (0.86) at +0.70 eV. Within 1.5 eV of the Fermi level it is lowest (0.31) at −0.65 eV."]}, "run_times": {"this_property": ["Our DFT code, r²SCAN single point with density of states (24 atoms, 8×8×8 k-mesh, 15×15×15 k-mesh for the density of states): 3.9 min on 16 vCPUs (AMD EPYC)."]}}